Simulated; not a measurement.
{"formula": "Ni7Ge", "space_group": "Fm-3m", "property": "optical response and colour of a metal", "method": {"name": "r²SCAN", "program": "dft", "known_error": "In our tests on 21 metals, its reflectance near 633 nm missed the measured one by 4 percentage points in the median, but by 19 to 28 in copper, TiN and AuAl₂, and in an earlier test by 38 in VN."}, "notes": ["The spectrum is that of independent particles, without local fields or spin–orbit coupling. The free electrons' damping isn't calculated, but taken as 0.1 eV. The transitions between bands are smeared by 0.1 eV, and their lifetimes, which would smooth peaks and dips, are left out.", "A reflectance is a flat surface's at normal incidence, and the colour is that of its mirror reflection in daylight. They and ε are means over polarisations. The film is free-standing and has that mean ε, and the sunlight is AM1.5G. The sphere is far smaller than the wavelength, and a value for a range is a mean over photon energy.", "These are the figures of the magnetic order that is given, and can change much with that order. The plasma energy and colour can be far off if the moments are false.", "The lowest plasmon is taken as the first energy at which ε₁ rises through zero with an ε₂ under 2, or under 5 if that zero is sharp. The strongest peak of energy loss can lie far higher. Over 8 eV ε₁ often grazes zero, so the plasmon can be many eV wide, and another zero could have counted. Its energy hasn't been tested against measurement.", "The remaining notes are on the crystal's structure and ground state.", "r²SCAN can give a metal moments that are too large, or that the real one lacks, and can choose the wrong order."], "structure": {"cell": {"a": 7.02}, "sites": [["Ni", "4a", 0, 0, 0], ["Ni", "24d", 0, 0.25, 0.25], ["Ge", "4b", 0.5, 0.5, 0.5]], "relaxed_in": "r²SCAN", "starting_structure": "a calculated one from the Alexandria database"}, "values": {"unscreened_plasma_energy_of_free_electrons_eV": 3.85, "lowest_plasmon_eV": 13.86, "interband_onset_eV": null, "reflectance_percent": {"450 nm": 61, "550 nm": 62, "633 nm": 63, "650 nm": 65}, "permittivity_at_633_nm": {"ε1": -8.5, "ε2": 19}, "interband_ε2": {"0.5 eV": 144, "0.75 eV": 80, "1 eV": 54, "1.25 eV": 40, "1.5 eV": 35, "2 eV": 19, "3 eV": 11, "5 eV": 6.4}, "plasmonic_quality_−ε1/ε2_at_633_nm": 0.44, "colour_CIELAB": {"L*": 83, "a*": 0, "b*": 1, "C*": 1}, "sunlight_absorbed_by_an_opaque_piece_percent": 31, "daylight_through_a_10_nm_film_percent": 22, "absorption_of_a_small_sphere_in_water_um2_per_um3": {"400 to 700 nm": 16, "700 to 1350 nm": 3.4}, "mean_interband_ε2_from_800_to_2500_nm": 64}, "ground_state": {"method": "r²SCAN", "program": "dft", "energy_above_hull_meV_per_atom": 21, "magnetic_order": "ferromagnetic"}, "notes_on_the_results": {"notes": ["The DFT code found the electrons' ground state again for the spectrum, with its own PAW datasets, at the structure that an earlier build had relaxed. The spectrum's ε₁ includes, at each photon energy, the part from the empty bands above those that are summed, and from the atoms' cores where their datasets allow that.", "The mean ε₁ first rises through zero at 4.96 eV, but with an ε₂ of 6.4 that is too damped to count as a plasmon. The lowest zero that is sharp, or has little loss, is the plasmon at 13.86 eV.", "The mean ε₂ of the transitions between bands is already over 1 at 0.3 eV, the lowest energy that is looked at, so no onset is given. A clear window, in which it stays under 1 just above the plasmon, is looked for only where the plasmon lies under 5 eV.", "The absorption of a small sphere of it in water has no strong, clear peak between 0.5 and 5 eV, but rises to 63 μm² per μm³ by 5 eV. The sphere's plasmon needs ε₁ near −3.5 and a small ε₂.", "ε₁ only grazes zero at the plasmon of 13.86 eV, so a small change in ε₁ would remove that crossing. From 13.49 eV, where it turns negative, up to the plasmon, it stays within 0.04 of zero. At energies just above the plasmon it stays under 0.04, and it turns negative again at 14.58 eV. Its widest positive stretch after that is from 17.22 eV to the spectrum's end, at 24.00 eV."]}, "run_times": {"this_property": ["r²SCAN single point with independent-particle optics (8 atoms, 1,024 k-points, 65 empty bands, k·p interpolation between the k-points, spin-polarised): 53 s on 16 vCPUs (Intel Xeon)."]}}